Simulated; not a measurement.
{"formula": "Y6AuBi2", "space_group": "P-62m", "property": "Bader charges", "method": {"name": "r²SCAN+rVV10, with Bader's analysis of the density", "program": "our DFT code", "known_error": "In our tests on over 100 crystals, our DFT code's and VASP's mean charges of an element differed by 0.01 e in the median, and by about 0.3 e at most, in perchlorates, where our DFT code's match a calculation with all the electrons."}, "notes": ["A Bader charge is not an oxidation state: in a salt it's usually smaller, and in an alloy it also counts how the atoms share the space.", "Our own script averages the atoms' charges, and gives any maximum of the density on a bond between two like atoms of a non-metal or metalloid to those atoms.", "Electrons between the atoms, as in an electride, count as an atom's unless the density has a maximum there.", "The values leave out spin–orbit coupling.", "The remaining notes are on the crystal's structure and ground state.", "r²SCAN+rVV10 can give a metal moments that are too large, or that the real one lacks, and can choose the wrong order."], "values": {"mean_charges_e": {"Y": 1.26, "Au": -3.21, "Bi": -2.18}, "mean_basin_volumes_Å3": {"Y": 20.8, "Au": 42.2, "Bi": 45.1}}, "structure": {"cell": {"a": 8.393, "c": 4.219}, "sites": [["Y", "3f", 0.4035, 0, 0], ["Y", "3g", 0.7564, 0, 0.5], ["Au", "1a", 0, 0, 0], ["Bi", "2d", "1/3", "2/3", 0.5]], "relaxed_in": "r²SCAN+rVV10", "starting_structure": "a calculated one from the Alexandria database"}, "ground_state": {"method": "r²SCAN+rVV10", "program": "our DFT code", "energy_above_hull_meV_per_atom": 0, "magnetic_order": "ferromagnetic"}, "run_times": {"this_property": ["Our DFT code, r²SCAN+rVV10 single point with Bader charges (9 atoms, 432 k-points, spin-polarised): 48 s on 16 vCPUs (AMD EPYC)."]}}